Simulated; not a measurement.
{"formula": "La2CuZn4Ge3", "space_group": "P-4m2", "property": "electric field gradients and quadrupole couplings", "method": {"name": "r²SCAN", "program": "dft", "known_error": "In our tests on 74 crystals, 83 quadrupole couplings of various elements lay typically 10% from the measured ones, and within 25% four times in five, though small ones can be far off."}, "notes": ["The gradients are for atoms at rest. Vzz is the tensor's principal value of largest size. A coupling is the size of eQVzz/h, for the isotope's tabulated quadrupole moment Q (Stone, IAEA, INDC(NDS)-0833, 2021). A site's number counts its element's sites in the structure's order."], "caution": "Some of these results are doubtful; see the notes after them.", "values": {"sites": {"La": {"Vzz_1e21_V_per_m2": -6.36, "asymmetry": 0.67, "isotope": "139La", "quadrupole_coupling_size_MHz": 31.7, "highest_NQR_line_MHz": 6.47}, "Cu": {"Vzz_1e21_V_per_m2": -4.32, "asymmetry": 0.0, "Vzz_axis": "along c", "isotope": "63Cu", "quadrupole_coupling_size_MHz": 23.0, "highest_NQR_line_MHz": 11.5}, "Zn1": {"Vzz_1e21_V_per_m2": -2.3, "asymmetry": 0.0, "isotope": "67Zn", "quadrupole_coupling_size_MHz": 6.78, "highest_NQR_line_MHz": 2.03}, "Zn2": {"Vzz_1e21_V_per_m2": -2.72, "asymmetry": 0.0, "isotope": "67Zn", "quadrupole_coupling_size_MHz": 8.02, "highest_NQR_line_MHz": 2.41}, "Zn3": {"Vzz_1e21_V_per_m2": -2.56, "asymmetry": 0.17, "isotope": "67Zn", "quadrupole_coupling_size_MHz": 7.54, "highest_NQR_line_MHz": 2.25}, "Ge1": {"Vzz_1e21_V_per_m2": -8.38, "asymmetry": 0.0, "isotope": "73Ge", "quadrupole_coupling_size_MHz": 39.7, "highest_NQR_line_MHz": 6.62}, "Ge2": {"Vzz_1e21_V_per_m2": 3.75, "asymmetry": 0.16, "isotope": "73Ge", "quadrupole_coupling_size_MHz": 17.8, "highest_NQR_line_MHz": 2.95}}}, "structure": {"cell": {"a": 4.266, "c": 10.476}, "sites": [["La", "2g", 0, 0.5, 0.2452], ["Cu", "1a", 0, 0, 0], ["Zn", "1c", 0.5, 0.5, 0.5], ["Zn", "1d", 0, 0, 0.5], ["Zn", "2g", 0, 0.5, 0.8767], ["Ge", "1b", 0.5, 0.5, 0], ["Ge", "2g", 0, 0.5, 0.6394]], "relaxed_in": "r²SCAN", "starting_structure": "a calculated one from the Alexandria database"}, "ground_state": {"method": "r²SCAN", "program": "dft", "energy_above_hull_meV_per_atom": 40, "magnetic_order": "none"}, "notes_on_the_results": {"notes": ["By Löwdin's projections, Cu's d orbitals hold 9.76 electrons, and dxy + dx²−y² − (dxz + dyz)/2 − dz² is +0.02, with z along the axis of Vzz. These counts move charge from anions to cations, so they compare only between sites with like neighbours, and to about 0.03 electron. A positive imbalance makes Vzz more positive, but uneven p orbitals, which aren't counted, often outweigh it.", "At La, Zn1, Zn2, Zn3, Ge1 and Ge2, a coarser mesh of k-points may change the gradient by up to a quarter, or by 0.04 × 10²¹ V/m² where it is small."]}, "run_times": {"this_property": ["r²SCAN single point with electric field gradients (10 atoms, 2,048 k-points): 35 s on 16 vCPUs (AMD EPYC).", "r²SCAN single point with electric field gradients (10 atoms, 968 k-points): 66 s on 4 vCPUs (AMD EPYC).", "r²SCAN single point (10 atoms, 486 k-points): 50 s on 4 vCPUs (AMD EPYC).", "Together these used 17 vCPU-minutes."]}}